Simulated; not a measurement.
{"formula": "LaCoRuO6", "space_group": "P312", "property": "magnetocrystalline anisotropy and orbital moments", "method": {"name": "r²SCAN with spin–orbit coupling, by second variation with a local stand-in for r²SCAN's exchange–correlation kernel in the spins' response", "program": "dft", "known_error": "On 20 ferromagnetic metals in our tests, given their measured structures and orders, it had the measured easy direction for 15 and the anisotropy constant within a factor of two for 10, but another order can reverse its sign."}, "notes": ["These values belong to the calculated collinear order, which may well not be the real one, and another order would have others.", "The finest k-mesh has 3,584 points, with 72 empty bands and a smearing of 0.1 eV.", "The remaining notes are on the crystal's structure and ground state.", "r²SCAN+U can choose the wrong magnetic order, or give one to a crystal that really has none."], "caution": "The crystal's structure or ground state is in some doubt; see the notes after the results.", "values": {"anisotropy_constant_MJ_per_m3": null}, "structure": {"cell": {"a": 5.029, "c": 5.155}, "sites": [["La", "1a", 0, 0, 0], ["Co", "1d", "1/3", "2/3", 0.5], ["Ru", "1f", "2/3", "1/3", 0.5], ["O", "6l", 0.0047, 0.3802, 0.7054]], "relaxed_in": "r²SCAN+U (U = 2.3 eV on Co)", "starting_structure": "a calculated one from the Alexandria database"}, "ground_state": {"method": "r²SCAN+U", "program": "dft", "energy_above_hull_meV_per_atom": 39, "magnetic_order": "ferromagnetic"}, "notes_on_the_results": {"notes": ["None of the figures below is given as a value, since it is an oxide or a halide that comes out as a metal, which is often false and then spoils the anisotropy.", "Spin–orbit coupling is added to the collinear state by second variation. In r²SCAN the spin moments within atomic spheres are Co −0.30, Ru 1.27, O 0.08 μB. This calculation leaves out the U, so its moments and gap differ from the ground state's. The net spin moment gives μ₀M = 0.21 T. The magnetic atoms are taken to be those of Ru.", "The easy axis comes out as c. Spins at right angles to it, along [1 −1 0], cost 0.66 meV per magnetic atom more, so K = 0.94 MJ/m³, to within about 0.05 from the k-points and their smearing.", "Orbital moments within atomic spheres, in second variation, with the spins along c and then along [1 −1 0], and positive where parallel to the atom's spin: Co 0.030 and 0.029; Ru −0.028 and −0.030 μB.", "The remaining notes are on the crystal's structure and ground state.", "The Ru ions lie on a symmetry axis and, by a rough count from the net moment, may have their d level partly filled. Uniform strains that split it led to no clearly lower state, but no run started from a Jahn–Teller distortion that alternates from ion to ion. So r²SCAN+U could have missed a gap that needs such a distortion, or an order of the orbitals or charges.", "The crystal comes out as a metal with its U, which suits insulators: a U favours moments, and an order of charges or orbitals that would open a gap can be missed.", "The ground state leaves out spin–orbit coupling, which is strong on Ru, and can change or remove the moments, and with them the order and any gap."]}, "run_times": {"this_property": ["r²SCAN single point with force-theorem magnetic anisotropy, 2 runs (9 atoms, 448 k-points, spin-polarised): 57 s and 93 s (3,584-point k-mesh for the non-self-consistent bands) on 16 vCPUs (AMD EPYC).", "pymatgen, Ewald sums of magnetic dipoles: 1 s on 4 vCPUs (Intel Xeon).", "Together these used 40 vCPU-minutes."]}}